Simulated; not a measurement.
{"formula": "Na4MgTeO6", "space_group": "C2", "property": "point defect", "of": {"defect": "Ca on Na's site", "site": ["Na", "2a", 0, 0.3177, 0]}, "method": {"name": "r²SCAN supercell at one k-point, searched from several starting structures in PBEsol, relaxed in VASP, given its energies by single points in our DFT code, corrected for its size, and set against HSE06's band edges", "program": "VASP 6.6.1 for the supercells' structures, with our DFT code for their energies, our DFT code for the band edges and the permittivity, and pydefect 0.10.1 for the correction", "known_error": "Twenty donors' levels were 0.15 eV from measured ones on average, but the seven deeper than 0.1 eV were 0.4 off and the worst 1.4; formation energies were 0.5 eV off for Schottky and Frenkel pairs, nearly all in halides, and a like calculation of neutral oxygen vacancies was 0.8 eV off. All those tests but the oxygen vacancies' had VASP's energies for the supercells, and not our DFT code's. The cells weren't relaxed again in our DFT code, which would usually change the energies only slightly."}, "notes": ["The remaining notes are on the crystal's structure and ground state.", "The gap in r²SCAN is typically 20 to 30% too narrow, by our tests."], "caution": "Some of these results are doubtful; see the notes after them.", "structure": {"cell": {"a": 5.449, "b": 9.397, "c": 5.67, "beta": 109.25}, "sites": [["Na", "2a", 0, 0, 0], ["Na", "2a", 0, 0.3177, 0], ["Na", "2a", 0, 0.6637, 0], ["Na", "2b", 0, 0.1597, 0.5], ["Mg", "2b", 0, 0.8273, 0.5], ["Te", "2b", 0, 0.4927, 0.5], ["O", "4c", 0.2001, 0.6477, 0.7077], ["O", "4c", 0.225, 0.4811, 0.296], ["O", "4c", 0.2361, 0.351, 0.709]], "relaxed_in": "r²SCAN", "starting_structure": "a guess, made by putting other elements into another crystal's structure, and relaxing or resizing it with learned potentials"}, "values": {"host_band_gap_eV": 4.6, "stable_charges": [1, 0], "further_charges_may_be_stable": true, "transition_levels": [{"charges": "+1/0", "above_valence_band_eV": null, "below_conduction_band_eV": null}], "formation_energy_with_fermi_level_at_valence_band_top_eV": {"+1": -2.53, "0": null, "-1": 6.06}, "formation_energy_with_fermi_level_in_mid_gap_eV": -0.23, "growth_for_these_energies": {"favours_the_defect": "most", "chemical_potentials_from_elements_at_0_K_eV": {"Ca": -4.27, "Na": -1.51}, "in_equilibrium_with": ["solid MgO from the Materials Project", "solid CaO from the Materials Project", "solid Na₂Te from the Materials Project", "solid Ca₃TeO₆ from the Materials Project"]}, "unpaired_electrons": {"+1": 0, "0": 1}}, "ground_state": {"method": "r²SCAN", "program": "our DFT code", "energy_above_hull_meV_per_atom": 0, "magnetic_order": "none"}, "notes_on_the_results": {"notes": ["Charges from +1 to −1 were calculated, in a supercell of 96 atoms whose images lie 10.9 Å apart. There, at one mean-value k-point, away from Γ, VASP relaxed 13 defect structures with PBEsol, and then, with r²SCAN, the best at each charge that the defect held. A relaxation stops, often at its first step in the second functional, once it is predicted to gain under 4 meV more in the first or 8 meV in the second, and that gain is counted. One that runs out of steps may have up to 50 meV left. The size correction (after Kumagai and Oba) uses a static permittivity of 6.8 to 10.8 by axis. Of three sites it is on the one that is lowest at a charge of +1, by 0.02 and 0.13 eV in PBEsol. Its other charges were started only there, and on another site its levels may differ. Of the four sites that Na has, only three were calculated.", "Aligned by the mean electrostatic potential, HSE06's valence-band top lies 0.86 eV below r²SCAN's, and its conduction-band bottom 0.27 eV above r²SCAN's, whose gap is 3.48 eV with the supercell's settings. These values leave out spin–orbit coupling, which hardly changes the ground state's gap. Unless it is said below, a deep level stays put while those edges move, so its depth changes by that edge's shift.", "The formation energies and levels are from single points in our DFT code with r²SCAN, at the same k-point, on the structures that VASP relaxed: the perfect cell's and the defect's at charges of +1 and −1, and also as the trapped electron distorts it. The elements' energies are our DFT code's too, as the chemical potentials are. The structures, the spins, the orbitals that decide which states count and the relaxation that follows a capture are VASP's. So are r²SCAN's own gap and band edges above.", "It isn't known whether the defect can turn negative.", "At a charge of +1, it has 6 O at 2.31 to 2.40 Å, where Na had 6 O at 2.31 to 2.49 Å. At a charge of 0 the defect has the localised electron. 26% of its orbital is on one Te, with 68% in all on six O nearby. The Te's 6 bonds to O, of 1.93 to 1.98 Å, lengthen by between 0.08 and 0.19 Å.", "The following capture's numbers are only for information, and aren't settled, since the energy of one of its two charges isn't. At a charge of 0 the defect can capture a hole from the valence-band top, which frees 3.52 eV. The atoms then move, by 1.6 amu^½ Å in mass-weighted distance, and give 1.61 eV to phonons, so the emission peaks at 1.91 eV. Of that relaxation, 0.42 eV is the correction for the cell's size, mostly for the ions' polarisation beyond it. The motion and its forces are only those within the cell. By the forces that set off that motion, the phonons' mean energy is 63 meV, and so the Huang–Rhys factor is 25. That makes the band 0.75 eV wide at half its height in the cold, and 0.82 eV at 300 K. The two states' parabolas cross 0.57 eV up, which is the classical barrier to capture without light. Any error in HSE06's gap passes into these energies.", "At a charge of 0 the electron is loosely trapped. In our tests such ones came out up to 1.1 eV deeper than in HSE06, so that charge's energy and levels aren't settled.", "These numbers aren't settled, and are only for information. With the Fermi level at the valence-band top, the formation energy came out at 0.99 eV at a charge of 0. A localised carrier's energy is from an orbital of the distorted cell without it, and moves with its band edge from r²SCAN to HSE06. Counted from the valence-band top, the runs put the level (+1/0) at 3.52 eV.", "O₂ is taken as no richer than at 1000 K and 1 bar, and all else is at 0 K. With the Fermi level less than 2.53 eV above the valence-band top its energy is below zero, so it would form until it had pushed the Fermi level back.", "Only the nearest neighbours are listed, so longer bonds may be left out. HSE06 often makes so wide a gap too narrow, by a few tenths of an eV or, in the widest, by over 2 eV, so levels may lie further from one edge or both than is given, and one just inside the true gap may be missed. The edges' error also passes into the formation energies of charged states, and of those with a shallow or localised carrier.", "Another form of this crystal is 1 meV per atom lower, so this one may be unstable to a distortion that this supercell can't hold."]}, "run_times": {"this_property": ["Our DFT code, r²SCAN single point (12 atoms, 84 k-points): 12 s on 4 vCPUs (Intel Xeon).", "Our DFT code, HSE06 single point with band energies (12 atoms, 36 k-points, bands at 1 k-point): 48 s on 16 vCPUs (Intel Xeon).", "Our DFT code, r²SCAN single point with band energies (12 atoms, 135 k-points, bands at 4 k-points): 17 s on 4 vCPUs (Intel Xeon).", "Our DFT code, r²SCAN DFPT Γ-point phonons, permittivity and Born charges with their ground state (12 atoms, 84 k-points, further k-points of its own for the field's response): 41 s on 16 vCPUs (Intel Xeon).", "pydefect, finite-size charge corrections, 17 runs: 1 to 4 s each on 4 vCPUs (AMD EPYC), summing to 34 s.", "Our DFT code, r²SCAN single point, 4 runs (96 atoms, 1 k-point): from 28 s to 34 s (both of those: charged cell) on 4 vCPUs (Intel Xeon), summing to 2.1 min.", "Our DFT code, r²SCAN single point with band energies (12 atoms, 135 k-points, bands at 18 k-points): 23 s on 4 vCPUs (Intel Xeon).", "Its runs, timed or not, include those on the perfect crystal, and any on an element, but not those behind its hull of competing phases."]}}